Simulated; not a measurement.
{"formula": "Rb2Li2GeS4", "space_group": "C2/c", "property": "spin–orbit splittings at the band edges", "method": {"name": "r²SCAN with spin–orbit coupling", "program": "dft", "known_error": "In our tests on 11 semiconductors with no atom heavier than tellurium, r²SCAN's split-off energies were typically 5% under the measured ones (in Carrier and Wei, arXiv:cond-mat/0403409), while its gaps are usually too narrow, and its spin splittings have had only one test against measurement (Sakano et al., arXiv:1205.3005)."}, "notes": ["The bands, and so the gap, were made self-consistent with spin–orbit coupling, with no atom moved.", "The crystal has an inversion, which with time reversal keeps every level twofold, so no band's spins are split.", "Coordinates of k are in the reciprocal axes of the conventional cell.", "The remaining notes are on the crystal's structure and ground state.", "The gap in r²SCAN+rVV10 is typically 20 to 30% too narrow, by our tests."], "structure": {"cell": {"a": 7.308, "b": 22.688, "c": 5.811, "beta": 113.42}, "sites": [["Rb", "4e", 0, 0.063, 0.25], ["Rb", "4e", 0, 0.8034, 0.25], ["Li", "4e", 0, 0.3674, 0.25], ["Li", "4e", 0, 0.4942, 0.25], ["Ge", "4e", 0, 0.6255, 0.25], ["S", "8f", 0.1887, 0.4345, 0.0716], ["S", "8f", 0.1971, 0.3216, 0.6332]], "relaxed_in": "r²SCAN+rVV10", "starting_structure": "a guess, made by putting other elements into another crystal's structure, and relaxing or resizing it with learned potentials"}, "values": {"r²SCAN_gap_without_the_coupling_eV": 3.16, "r²SCAN_gap_with_the_coupling_eV": 3.16, "valence_top_at": "near k = (0, 1, 0.01)", "conduction_bottom_at": "Γ", "valence_spin_splitting_meV": 0, "valence_spin_splitting_coefficient_α_eV_Å": 0, "conduction_spin_splitting_meV": 0, "conduction_spin_splitting_coefficient_α_eV_Å": 0}, "ground_state": {"method": "r²SCAN+rVV10", "program": "dft", "energy_above_hull_meV_per_atom": 0, "magnetic_order": "none"}, "notes_on_the_results": {"notes": ["Without the coupling, neither edge is a threefold level that lies clear of the other bands, so no split-off energy is given."]}, "run_times": {"this_property": ["r²SCAN single point (18 atoms, 32 k-points): 12 s on 4 vCPUs (Intel Xeon).", "r²SCAN single point (18 atoms, 105 k-points): 20 s on 16 vCPUs (Intel Xeon).", "r²SCAN single point with band energies (18 atoms, 32 k-points, bands at 61 k-points): 13 s on 16 vCPUs (Intel Xeon).", "r²SCAN single point with band energies (18 atoms, 32 k-points, bands at 11 k-points): 21 s on 4 vCPUs (Intel Xeon).", "r²SCAN+SOC single point with band energies (18 atoms, 32 k-points, with a search for the band edges over many further k-points): 38 s on 16 vCPUs (Intel Xeon).", "Together these used 21 vCPU-minutes."]}}